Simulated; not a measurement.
{"formula": "Rb3OI", "space_group": "P6_3/mmc", "property": "electric field gradients and quadrupole couplings", "method": {"name": "r²SCAN+rVV10", "program": "dft", "known_error": "In our tests on 74 crystals, 83 quadrupole couplings of various elements lay typically 10% from the measured ones, and within 25% four times in five, though small ones can be far off."}, "notes": ["The gradients are for atoms at rest. Vzz is the tensor's principal value of largest size. A coupling is the size of eQVzz/h, for the isotope's tabulated quadrupole moment Q (Stone, IAEA, INDC(NDS)-0833, 2021). A site's number counts its element's sites in the structure's order.", "Spin–orbit coupling is left out, which can move the gradients at and beside I. In our tests it moved some heavy elements' by next to nothing, and Bi's in Bi₂Se₃ by over half."], "caution": "The crystal's structure or ground state is in some doubt; see the notes after the results.", "values": {"sites": {"Rb1": {"Vzz_1e21_V_per_m2": 7.48, "asymmetry": 0.26, "isotope": "87Rb", "quadrupole_coupling_size_MHz": 24.2, "highest_NQR_line_MHz": 12.2}, "Rb2": {"Vzz_1e21_V_per_m2": -19.7, "asymmetry": 0.05, "isotope": "87Rb", "quadrupole_coupling_size_MHz": 63.6, "highest_NQR_line_MHz": 31.8}, "O1": {"Vzz_1e21_V_per_m2": -0.007, "asymmetry": 0.0, "isotope": "17O", "quadrupole_coupling_size_MHz": 0.0043, "highest_NQR_line_MHz": 0.0013}, "O2": {"Vzz_1e21_V_per_m2": -1.12, "asymmetry": 0.0, "isotope": "17O", "quadrupole_coupling_size_MHz": 0.69, "highest_NQR_line_MHz": 0.207}, "I1": {"Vzz_1e21_V_per_m2": -0.027, "asymmetry": 0.0, "Vzz_axis": "along c", "isotope": "127I", "quadrupole_coupling_size_MHz": 0.442, "highest_NQR_line_MHz": 0.133}, "I2": {"Vzz_1e21_V_per_m2": 1.43, "asymmetry": 0.0, "Vzz_axis": "along c", "isotope": "127I", "quadrupole_coupling_size_MHz": 23.8, "highest_NQR_line_MHz": 7.14}}}, "structure": {"cell": {"a": 7.791, "c": 19.531}, "sites": [["Rb", "6h", 0.4833, 0.9666, 0.25], ["Rb", "12k", 0.166, 0.332, 0.0812], ["O", "2a", 0, 0, 0], ["O", "4f", "1/3", "2/3", 0.1599], ["I", "2b", 0, 0, 0.25], ["I", "4f", "1/3", "2/3", 0.5854]], "relaxed_in": "r²SCAN+rVV10", "starting_structure": "a calculated one from the Materials Project"}, "ground_state": {"method": "r²SCAN+rVV10", "program": "dft", "energy_above_hull_meV_per_atom": 0, "magnetic_order": "none"}, "notes_on_the_results": {"notes": ["By Löwdin's projections, I1's p orbital along the axis of Vzz holds 1.90 electrons, and the two across it 1.90 each on average; I2's p orbital along the axis of Vzz holds 1.90 electrons, and the two across it 1.90 each on average. These counts move charge from anions to cations, so they compare only between sites with like neighbours, and to about 0.03 electron. In our tests an imbalance of under 0.2 electron followed the gradient poorly.", "The remaining notes are on the crystal's structure and ground state.", "At its size, the gap in r²SCAN+rVV10 is typically 20 to 40% too narrow, by our tests, and can be under half the real one."]}, "run_times": {"this_property": ["r²SCAN+rVV10 single point with electric field gradients (30 atoms, 50 k-points): 31 s on 16 vCPUs (AMD EPYC).", "r²SCAN+rVV10 single point (30 atoms, 50 k-points): 28 s on 16 vCPUs (AMD EPYC).", "Together these used 16 vCPU-minutes."]}}